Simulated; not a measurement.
{"material": "amorphous Al₀.₈Si₀.₂O₀.₉₇N₀.₄₂ on GaN", "family": "amorphous insulators on GaN and silicon carbide", "design": {"channel": "GaN", "host": "Al", "guest": "Si", "share": 0.2, "nitrogen": 0.3}, "what": "one periodic stack of amorphous Al₀.₈Si₀.₂O₀.₉₇N₀.₄₂ and GaN(0001), with two interfaces", "formula": "Al46Ga120H18N146O61Si11", "method": "Quenched from the melt with the learned potential PET-MAD, and partly relaxed in r²SCAN with the channel's inner planes held. The barriers use this stack's line-up, HSE06 edges for the channel, and dielectric-dependent PBE0 edges for the vibrating glass. The channel is two mirrored halves, whose backs are capped with hydrogen and face each other across a gap.", "check_against_measurements": {"summary": "Barriers for holes were compared with 18 photoemission values from three groups, mostly of simple oxides on GaN. A change of insulator within one group's values was 0.63 eV off, against 1.03 eV for predicting no change, but among the metal oxides alone it was hardly better than predicting no change. Barriers for electrons failed the same check (1.6 eV off, no better than no change), and oxynitrides, the interface's own dipole and the other properties are unchecked.", "properties": {"barrier for holes": {"bar": "missed, with an error in a change of 0.63 eV, where 0.5 was allowed and predicting no change gives 1.03", "least_change_taken_as_resolved": "0.65 eV"}}, "failed": {"barrier for electrons": "an error in a change of 1.63 eV, against a bar of 0.50 and 1.60 for predicting no change"}}, "known_limit": "Against 12 measured cases on GaN and SiC, ten of this method's conduction edges were within about 0.8 eV, as often high as low. MgO's was about 3 eV too low, and that of an oxide of Al and Ti 1.5 eV too high. So a change in the barrier for electrons between insulators was no better than predicting none.", "caveats": ["By our own rule, a cell is partly crystallised if its cations' strongest Bragg peak is over half a perfect crystal's. Glassy ones have 0.15 to 0.4 of it, and some lie between.", "The hybrid's gaps of these glasses can miss those of real films by about 2 eV either way. Silica's is 9.9 eV against a measured 8.9 (Afanas'ev and Stesmans, 2000), and MgO's barriers on GaN are 2.3 eV for holes and 0.1 for electrons, against a measured 1.2 and 2.8 (Supardan and colleagues, 2019)."], "against_photoemission": "This very pair wasn't compared. In the check's Al₂O₃ on GaN, the insulator's conduction edge over the channel's valence edge is 0.13 eV above the median of 3 series of measurements (whose values span 0.8 eV), and the barrier for holes is within 0.1 eV of the median of 2 series of measurements (whose values span 0.8 eV). Nitrogen moves the valence edge, and this design may miss by another amount.", "quench_ps": 13.8, "partly_crystallised": false, "strongest_bragg_peak_of_the_cations": 0.215, "barriers_ev": {"electrons": 2.758, "holes": -0.012}, "r2scan_gap_at_one_k_point_ev": 0.255, "largest_force_left_ev_angstrom": 0.089, "structure_from_learned_potential": {"lattice_angstrom": [[9.567, 5.524, 0.0], [-9.567, 5.524, 0.0], [0.0, 0.0, 45.816]], "sites_fractional": [["Ga", 0.9908, 0.4977, 0.6148], ["Ga", 0.1596, 0.8298, 0.6113], ["Ga", 0.9992, 0.0037, 0.6114], ["Ga", 0.169, 0.3429, 0.6114], ["Ga", 0.3189, 0.6706, 0.6135], ["Ga", 0.3295, 0.1715, 0.6137], ["Ga", 0.5002, 0.5083, 0.6093], ["Ga", 0.6585, 0.8383, 0.6098], ["Ga", 0.4968, 0.0023, 0.6124], ["Ga", 0.6626, 0.3359, 0.6131], ["Ga", 0.834, 0.6737, 0.6077], ["Ga", 0.8309, 0.1666, 0.6131], ["N", 0.1533, 0.6624, 0.5971], ["N", 0.3283, 0.0035, 0.6001], ["N", 0.1664, 0.1728, 0.5985], ["N", 0.3353, 0.5096, 0.5984], ["N", 0.4893, 0.8331, 0.5979], ["N", 0.4967, 0.338, 0.5997], ["N", 0.6634, 0.6719, 0.5973], ["N", 0.8319, 0.0027, 0.5982], ["N", 0.6654, 0.1702, 0.5988], ["N", 0.8262, 0.5012, 0.598], ["N", 0.0022, 0.8416, 0.5967], ["N", 0.998, 0.3341, 0.5996], ["Ga", 0.1647, 0.6654, 0.5554], ["Ga", 0.3326, 0.0003, 0.5563], ["Ga", 0.167, 0.1674, 0.5557], ["Ga", 0.3332, 0.5017, 0.5553], ["Ga", 0.4975, 0.8328, 0.5555], ["Ga", 0.4999, 0.3333, 0.5557], ["Ga", 0.6662, 0.6674, 0.5544], ["Ga", 0.8339, 0.0012, 0.5554], ["Ga", 0.6668, 0.167, 0.556], ["Ga", 0.8332, 0.4993, 0.5556], ["Ga", 0.0016, 0.8353, 0.5546], ["Ga", 0.9994, 0.3338, 0.5563], ["N", 0.0, 0.5, 0.5417], ["N", 0.1667, 0.8333, 0.5417], ["N", 0.0, 0.0, 0.5417], ["N", 0.1667, 0.3333, 0.5417], ["N", 0.3333, 0.6667, 0.5417], ["N", 0.3333, 0.1667, 0.5417], ["N", 0.5, 0.5, 0.5417], ["N", 0.6667, 0.8333, 0.5417], ["N", 0.5, 0.0, 0.5417], ["N", 0.6667, 0.3333, 0.5417], ["N", 0.8333, 0.6667, 0.5417], ["N", 0.8333, 0.1667, 0.5417], ["Ga", 0.0, 0.5, 0.499], ["Ga", 0.1667, 0.8333, 0.499], ["Ga", 0.0, 0.0, 0.499], ["Ga", 0.1667, 0.3333, 0.499], ["Ga", 0.3333, 0.6667, 0.499], ["Ga", 0.3333, 0.1667, 0.499], ["Ga", 0.5, 0.5, 0.499], ["Ga", 0.6667, 0.8333, 0.499], ["Ga", 0.5, 0.0, 0.499], ["Ga", 0.6667, 0.3333, 0.499], ["Ga", 0.8333, 0.6667, 0.499], ["Ga", 0.8333, 0.1667, 0.499], ["N", 0.1667, 0.6667, 0.4851], ["N", 0.3333, 1.0, 0.4851], ["N", 0.1667, 0.1667, 0.4851], ["N", 0.3333, 0.5, 0.4851], ["N", 0.5, 0.8333, 0.4851], ["N", 0.5, 0.3333, 0.4851], ["N", 0.6667, 0.6667, 0.4851], ["N", 0.8333, 1.0, 0.4851], ["N", 0.6667, 0.1667, 0.4851], ["N", 0.8333, 0.5, 0.4851], ["N", 0.0, 0.8333, 0.4851], ["N", 1.0, 0.3333, 0.4851], ["Ga", 0.1667, 0.6667, 0.4423], ["Ga", 0.3333, 1.0, 0.4423], ["Ga", 0.1667, 0.1667, 0.4423], ["Ga", 0.3333, 0.5, 0.4423], ["Ga", 0.5, 0.8333, 0.4423], ["Ga", 0.5, 0.3333, 0.4423], ["Ga", 0.6667, 0.6667, 0.4423], ["Ga", 0.8333, 1.0, 0.4423], ["Ga", 0.6667, 0.1667, 0.4423], ["Ga", 0.8333, 0.5, 0.4423], ["Ga", 0.0, 0.8333, 0.4423], ["Ga", 1.0, 0.3333, 0.4423], ["N", 0.0, 0.5, 0.4284], ["N", 0.1667, 0.8333, 0.4284], ["N", 0.0, 0.0, 0.4284], ["N", 0.1667, 0.3333, 0.4284], ["N", 0.3333, 0.6667, 0.4284], ["N", 0.3333, 0.1667, 0.4284], ["N", 0.5, 0.5, 0.4284], ["N", 0.6667, 0.8333, 0.4284], ["N", 0.5, 0.0, 0.4284], ["N", 0.6667, 0.3333, 0.4284], ["N", 0.8333, 0.6667, 0.4284], ["N", 0.8333, 0.1667, 0.4284], ["Ga", 0.0, 0.5, 0.3857], ["Ga", 0.1667, 0.8333, 0.3857], ["Ga", 0.0, 0.0, 0.3857], ["Ga", 0.1667, 0.3333, 0.3857], ["Ga", 0.3333, 0.6667, 0.3857], ["Ga", 0.3333, 0.1667, 0.3857], ["Ga", 0.5, 0.5, 0.3857], ["Ga", 0.6667, 0.8333, 0.3857], ["Ga", 0.5, 0.0, 0.3857], ["Ga", 0.6667, 0.3333, 0.3857], ["Ga", 0.8333, 0.6667, 0.3857], ["Ga", 0.8333, 0.1667, 0.3857], ["N", 0.1667, 0.6667, 0.3717], ["N", 0.3333, 1.0, 0.3717], ["N", 0.1667, 0.1667, 0.3717], ["N", 0.3333, 0.5, 0.3717], ["N", 0.5, 0.8333, 0.3717], ["N", 0.5, 0.3333, 0.3717], ["N", 0.6667, 0.6667, 0.3717], ["N", 0.8333, 1.0, 0.3717], ["N", 0.6667, 0.1667, 0.3717], ["N", 0.8333, 0.5, 0.3717], ["N", 0.0, 0.8333, 0.3717], ["N", 1.0, 0.3333, 0.3717], ["H", 0.3333, 1.0, 0.3494], ["H", 0.1667, 0.1667, 0.3494], ["H", 0.3333, 0.5, 0.3494], ["H", 0.5, 0.8333, 0.3494], ["H", 0.6667, 0.6667, 0.3494], ["H", 0.6667, 0.1667, 0.3494], ["H", 0.8333, 0.5, 0.3494], ["H", 0.0, 0.8333, 0.3494], ["H", 1.0, 0.3333, 0.3494], ["Ga", 0.0025, 0.4964, 0.9988], ["Ga", 0.1796, 0.8387, 0.9987], ["Ga", 0.008, 0.0064, 0.0013], ["Ga", 0.1713, 0.3359, 0.9961], ["Ga", 0.3293, 0.6637, 0.0039], ["Ga", 0.3485, 0.1737, 0.0011], ["Ga", 0.5025, 0.5058, 0.9982], ["Ga", 0.6729, 0.8299, 0.9997], ["Ga", 0.5092, 0.996, 0.0013], ["Ga", 0.6749, 0.3406, 0.0025], ["Ga", 0.8424, 0.6696, 0.0044], ["Ga", 0.8389, 0.1678, 0.0007], ["N", 0.1622, 0.6679, 0.015], ["N", 0.3451, 0.0051, 0.0138], ["N", 0.1782, 0.1719, 0.0124], ["N", 0.3351, 0.4981, 0.0139], ["N", 0.5049, 0.8283, 0.0151], ["N", 0.5075, 0.3414, 0.0142], ["N", 0.6713, 0.6657, 0.0142], ["N", 0.8374, 0.9995, 0.0145], ["N", 0.6706, 0.1697, 0.0133], ["N", 0.8398, 0.5025, 0.0157], ["N", 0.0119, 0.8402, 0.0136], ["N", 0.0056, 0.3322, 0.0138], ["Ga", 0.1647, 0.6666, 0.0571], ["Ga", 0.3345, 0.0004, 0.0568], ["Ga", 0.1684, 0.1687, 0.0562], ["Ga", 0.3331, 0.4984, 0.0565], ["Ga", 0.5009, 0.8324, 0.0574], ["Ga", 0.5009, 0.3352, 0.057], ["Ga", 0.666, 0.6662, 0.057], ["Ga", 0.8334, 0.9996, 0.057], ["Ga", 0.6673, 0.167, 0.0569], ["Ga", 0.8349, 0.5001, 0.0578], ["Ga", 0.0028, 0.8351, 0.0569], ["Ga", 0.0015, 0.3338, 0.0562], ["N", 0.0, 0.5, 0.0707], ["N", 0.1667, 0.8333, 0.0707], ["N", 0.0, 0.0, 0.0707], ["N", 0.1667, 0.3333, 0.0707], ["N", 0.3333, 0.6667, 0.0707], ["N", 0.3333, 0.1667, 0.0707], ["N", 0.5, 0.5, 0.0707], ["N", 0.6667, 0.8333, 0.0707], ["N", 0.5, 0.0, 0.0707], ["N", 0.6667, 0.3333, 0.0707], ["N", 0.8333, 0.6667, 0.0707], ["N", 0.8333, 0.1667, 0.0707], ["Ga", 0.0, 0.5, 0.1134], ["Ga", 0.1667, 0.8333, 0.1134], ["Ga", 0.0, 0.0, 0.1134], ["Ga", 0.1667, 0.3333, 0.1134], ["Ga", 0.3333, 0.6667, 0.1134], ["Ga", 0.3333, 0.1667, 0.1134], ["Ga", 0.5, 0.5, 0.1134], ["Ga", 0.6667, 0.8333, 0.1134], ["Ga", 0.5, 0.0, 0.1134], ["Ga", 0.6667, 0.3333, 0.1134], ["Ga", 0.8333, 0.6667, 0.1134], ["Ga", 0.8333, 0.1667, 0.1134], ["N", 0.1667, 0.6667, 0.1273], ["N", 0.3333, 1.0, 0.1273], ["N", 0.1667, 0.1667, 0.1273], ["N", 0.3333, 0.5, 0.1273], ["N", 0.5, 0.8333, 0.1273], ["N", 0.5, 0.3333, 0.1273], ["N", 0.6667, 0.6667, 0.1273], ["N", 0.8333, 1.0, 0.1273], ["N", 0.6667, 0.1667, 0.1273], ["N", 0.8333, 0.5, 0.1273], ["N", 0.0, 0.8333, 0.1273], ["N", 1.0, 0.3333, 0.1273], ["Ga", 0.1667, 0.6667, 0.1701], ["Ga", 0.3333, 1.0, 0.1701], ["Ga", 0.1667, 0.1667, 0.1701], ["Ga", 0.3333, 0.5, 0.1701], ["Ga", 0.5, 0.8333, 0.1701], ["Ga", 0.5, 0.3333, 0.1701], ["Ga", 0.6667, 0.6667, 0.1701], ["Ga", 0.8333, 1.0, 0.1701], ["Ga", 0.6667, 0.1667, 0.1701], ["Ga", 0.8333, 0.5, 0.1701], ["Ga", 0.0, 0.8333, 0.1701], ["Ga", 1.0, 0.3333, 0.1701], ["N", 0.0, 0.5, 0.184], ["N", 0.1667, 0.8333, 0.184], ["N", 0.0, 0.0, 0.184], ["N", 0.1667, 0.3333, 0.184], ["N", 0.3333, 0.6667, 0.184], ["N", 0.3333, 0.1667, 0.184], ["N", 0.5, 0.5, 0.184], ["N", 0.6667, 0.8333, 0.184], ["N", 0.5, 0.0, 0.184], ["N", 0.6667, 0.3333, 0.184], ["N", 0.8333, 0.6667, 0.184], ["N", 0.8333, 0.1667, 0.184], ["Ga", 0.0, 0.5, 0.2267], ["Ga", 0.1667, 0.8333, 0.2267], ["Ga", 0.0, 0.0, 0.2267], ["Ga", 0.1667, 0.3333, 0.2267], ["Ga", 0.3333, 0.6667, 0.2267], ["Ga", 0.3333, 0.1667, 0.2267], ["Ga", 0.5, 0.5, 0.2267], ["Ga", 0.6667, 0.8333, 0.2267], ["Ga", 0.5, 0.0, 0.2267], ["Ga", 0.6667, 0.3333, 0.2267], ["Ga", 0.8333, 0.6667, 0.2267], ["Ga", 0.8333, 0.1667, 0.2267], ["N", 0.1667, 0.6667, 0.2407], ["N", 0.3333, 1.0, 0.2407], ["N", 0.1667, 0.1667, 0.2407], ["N", 0.3333, 0.5, 0.2407], ["N", 0.5, 0.8333, 0.2407], ["N", 0.5, 0.3333, 0.2407], ["N", 0.6667, 0.6667, 0.2407], ["N", 0.8333, 1.0, 0.2407], ["N", 0.6667, 0.1667, 0.2407], ["N", 0.8333, 0.5, 0.2407], ["N", 0.0, 0.8333, 0.2407], ["N", 1.0, 0.3333, 0.2407], ["H", 0.3333, 1.0, 0.263], ["H", 0.1667, 0.1667, 0.263], ["H", 0.3333, 0.5, 0.263], ["H", 0.5, 0.8333, 0.263], ["H", 0.6667, 0.6667, 0.263], ["H", 0.6667, 0.1667, 0.263], ["H", 0.8333, 0.5, 0.263], ["H", 0.0, 0.8333, 0.263], ["H", 1.0, 0.3333, 0.263], ["Al", 0.8407, 0.1172, 0.891], ["O", 0.5794, 0.1419, 0.7499], ["O", 0.2161, 0.363, 0.6514], ["Si", 0.3695, 0.5594, 0.8163], ["O", 0.2549, 0.9104, 0.7352], ["N", 0.4047, 0.6868, 0.9195], ["O", 0.5916, 0.17, 0.8822], ["Si", 0.7056, 0.1545, 0.7284], ["Al", 0.7227, 0.3484, 0.8943], ["Si", 0.1909, 0.0318, 0.8813], ["O", 0.6779, 0.7912, 0.8149], ["Al", 0.0934, 0.5106, 0.8769], ["O", 0.6248, 0.4369, 0.7606], ["Al", 0.3164, 0.0344, 0.9359], ["N", 0.2466, 0.3777, 0.814], ["N", 0.9465, 0.4567, 0.9595], ["O", 0.0067, 0.0, 0.96], ["Al", 0.5384, 0.9958, 0.891], ["Al", 0.238, 0.2318, 0.7788], ["Al", 0.0736, 0.523, 0.7652], ["Al", 0.8652, 0.5114, 0.7138], ["O", 0.4166, 0.2017, 0.9586], ["O", 0.1077, 0.8558, 0.8807], ["N", 0.0525, 0.6503, 0.6993], ["Al", 0.5793, 0.1213, 0.7945], ["Al", 0.4819, 0.2529, 0.6778], ["N", 0.9656, 0.1665, 0.8142], ["O", 0.2114, 0.8476, 0.8257], ["O", 0.4371, 0.1039, 0.6973], ["O", 0.8384, 0.5399, 0.9136], ["O", 0.4912, 0.3667, 0.7063], ["Al", 0.1781, 0.2077, 0.6685], ["Al", 0.3877, 0.0445, 0.7519], ["Al", 0.7942, 0.7642, 0.7281], ["Al", 0.9475, 0.9527, 0.7716], ["Al", 0.7665, 0.4491, 0.7777], ["O", 0.1124, 0.6966, 0.779], ["O", 0.3235, 0.3842, 0.7537], ["N", 0.2595, 0.6292, 0.6524], ["Al", 0.0919, 0.8151, 0.724], ["N", 0.8085, 0.8881, 0.6943], ["O", 0.0478, 0.8864, 0.6918], ["N", 0.626, 0.0246, 0.7024], ["Al", 0.8691, 0.836, 0.9469], ["Al", 0.715, 0.7265, 0.6677], ["N", 0.8325, 0.5997, 0.805], ["Al", 0.4659, 0.3477, 0.7452], ["Al", 0.3249, 0.0325, 0.8186], ["Al", 0.163, 0.7558, 0.8575], ["O", 0.2817, 0.6531, 0.9653], ["O", 0.3299, 0.0671, 0.8619], ["O", 0.1188, 0.7714, 0.6505], ["N", 0.6833, 0.4198, 0.8611], ["Al", 0.8048, 0.7407, 0.8217], ["Si", 0.2692, 0.487, 0.7376], ["Al", 0.2536, 0.5233, 0.938], ["Al", 0.7235, 0.9847, 0.6758], ["O", 0.0735, 0.3755, 0.8551], ["Al", 0.9713, 0.0313, 0.8347], ["N", 0.967, 0.8935, 0.8085], ["N", 0.3546, 0.5255, 0.7062], ["O", 0.5613, 0.3658, 0.9114], ["N", 0.2112, 0.0903, 0.9159], ["N", 0.8375, 0.1671, 0.7484], ["N", 0.6032, 0.6528, 0.8946], ["Si", 0.1956, 0.7098, 0.6742], ["Al", 0.429, 0.6958, 0.8773], ["Al", 0.1067, 0.1574, 0.9353], ["O", 0.3926, 0.9493, 0.915], ["N", 0.1549, 0.3333, 0.9547], ["O", 0.1211, 0.1074, 0.8606], ["O", 0.807, 0.1517, 0.6547], ["N", 0.008, 0.4072, 0.7964], ["Al", 0.5293, 0.5435, 0.7046], ["N", 0.3965, 0.9721, 0.7876], ["Al", 0.5127, 0.2364, 0.8571], ["N", 0.9609, 0.8103, 0.7499], ["O", 0.479, 0.5857, 0.7905], ["Si", 0.0734, 0.3405, 0.8201], ["Al", 0.3654, 0.8116, 0.942], ["O", 0.3316, 0.2044, 0.6551], ["Al", 0.6678, 0.9289, 0.8343], ["O", 0.887, 0.8172, 0.91], ["N", 0.4999, 0.5007, 0.956], ["O", 0.6816, 0.3998, 0.9609], ["Al", 0.009, 0.2045, 0.7343], ["Al", 0.8543, 0.2148, 0.7896], ["Al", 0.5646, 0.4844, 0.8776], ["O", 0.4159, 0.3325, 0.8618], ["O", 0.6656, 0.8453, 0.6497], ["O", 0.8266, 0.7246, 0.8594], ["O", 0.1139, 0.4748, 0.9133], ["O", 0.6303, 0.3009, 0.6542], ["O", 0.25, 0.8827, 0.9597], ["O", 0.9843, 0.1741, 0.9142], ["Al", 0.9285, 0.6988, 0.8874], ["Al", 0.2812, 0.7856, 0.7946], ["O", 0.9029, 0.4993, 0.7507], ["Al", 0.7629, 0.814, 0.8832], ["O", 0.3337, 0.8308, 0.6905], ["O", 0.8451, 0.2899, 0.9028], ["O", 0.53, 0.5756, 0.6632], ["O", 0.8451, 0.7213, 0.6462], ["Al", 0.3309, 0.5307, 0.6685], ["N", 0.6977, 0.831, 0.9567], ["O", 0.7367, 0.2913, 0.7937], ["O", 0.8094, 0.1326, 0.9608], ["O", 0.867, 0.6763, 0.9621], ["O", 0.9155, 0.448, 0.6515], ["O", 0.5041, 0.996, 0.6515], ["O", 0.5244, 0.8775, 0.8617], ["N", 0.6807, 0.9918, 0.9107], ["O", 0.2537, 0.6775, 0.8725], ["O", 0.5315, 0.9477, 0.9617], ["O", 0.032, 0.044, 0.6517], ["Al", 0.8403, 0.513, 0.8386], ["O", 0.0699, 0.1287, 0.7622], ["O", 0.6069, 0.6542, 0.7358], ["O", 0.6813, 0.0499, 0.808], ["Si", 0.5262, 0.3685, 0.9456], ["O", 0.7697, 0.8683, 0.7603], ["O", 0.0971, 0.3884, 0.736], ["O", 0.4312, 0.5822, 0.8499], ["O", 0.7741, 0.3148, 0.7057], ["Al", 0.9904, 0.7496, 0.7862], ["Si", 0.6868, 0.9835, 0.9465], ["Al", 0.5534, 0.6648, 0.9323], ["N", 0.9901, 0.5948, 0.8639], ["O", 0.2629, 0.6062, 0.757], ["Al", 0.9756, 0.3271, 0.9333], ["Al", 0.6173, 0.7224, 0.7736], ["Al", 0.2655, 0.259, 0.8399], ["Si", 0.9815, 0.9884, 0.6873], ["Si", 0.848, 0.5232, 0.9486], ["O", 0.503, 0.1749, 0.8224], ["N", 0.0696, 0.1504, 0.7014], ["O", 0.3156, 0.6703, 0.8137], ["N", 0.8185, 0.9803, 0.8615], ["Al", 0.7844, 0.2957, 0.6671], ["N", 0.7849, 0.6251, 0.6995], ["Al", 0.9555, 0.7125, 0.6739], ["O", 0.2507, 0.1433, 0.8112], ["O", 0.3542, 0.1827, 0.7589], ["Si", 0.4693, 0.9841, 0.6861]]}, "structure_after_r2scan": {"lattice_angstrom": [[9.567, 5.524, 0.0], [-9.567, 5.524, 0.0], [0.0, 0.0, 45.816]], "sites_fractional": [["Ga", 0.9909, 0.4957, 0.6147], ["Ga", 0.1595, 0.8272, 0.6116], ["Ga", 0.9989, 0.0017, 0.6112], ["Ga", 0.1704, 0.342, 0.6118], ["Ga", 0.3181, 0.6653, 0.6143], ["Ga", 0.3304, 0.1709, 0.6132], ["Ga", 0.5021, 0.5105, 0.6131], ["Ga", 0.658, 0.8347, 0.6098], ["Ga", 0.4964, 0.9995, 0.6124], ["Ga", 0.6617, 0.3341, 0.6129], ["Ga", 0.8323, 0.6716, 0.6075], ["Ga", 0.8307, 0.1647, 0.6133], ["N", 0.1543, 0.6608, 0.5972], ["N", 0.3279, 0.0012, 0.6], ["N", 0.166, 0.171, 0.5984], ["N", 0.3353, 0.5071, 0.5983], ["N", 0.4889, 0.8305, 0.598], ["N", 0.4971, 0.3385, 0.5996], ["N", 0.664, 0.6709, 0.5967], ["N", 0.8314, 0.0011, 0.5983], ["N", 0.6651, 0.1682, 0.5987], ["N", 0.8264, 0.4999, 0.5979], ["N", 0.0021, 0.8394, 0.5968], ["N", 0.9981, 0.332, 0.5996], ["Ga", 0.1652, 0.6652, 0.5557], ["Ga", 0.3325, 0.0001, 0.5564], ["Ga", 0.1671, 0.1678, 0.5559], ["Ga", 0.3341, 0.5018, 0.5561], ["Ga", 0.4972, 0.8322, 0.5558], ["Ga", 0.5, 0.3346, 0.5564], ["Ga", 0.6654, 0.6666, 0.5548], ["Ga", 0.8335, 0.0008, 0.5556], ["Ga", 0.6667, 0.1669, 0.5562], ["Ga", 0.8329, 0.4991, 0.5557], ["Ga", 0.0015, 0.8349, 0.5548], ["Ga", 0.9999, 0.3335, 0.5565], ["N", 0.0, 0.5, 0.5417], ["N", 0.1667, 0.8333, 0.5417], ["N", 0.0, 0.0, 0.5417], ["N", 0.1667, 0.3333, 0.5417], ["N", 0.3333, 0.6667, 0.5417], ["N", 0.3333, 0.1667, 0.5417], ["N", 0.5, 0.5, 0.5417], ["N", 0.6667, 0.8333, 0.5417], ["N", 0.5, 0.0, 0.5417], ["N", 0.6667, 0.3333, 0.5417], ["N", 0.8333, 0.6667, 0.5417], ["N", 0.8333, 0.1667, 0.5417], ["Ga", 0.0, 0.5, 0.499], ["Ga", 0.1667, 0.8333, 0.499], ["Ga", 0.0, 0.0, 0.499], ["Ga", 0.1667, 0.3333, 0.499], ["Ga", 0.3333, 0.6667, 0.499], ["Ga", 0.3333, 0.1667, 0.499], ["Ga", 0.5, 0.5, 0.499], ["Ga", 0.6667, 0.8333, 0.499], ["Ga", 0.5, 0.0, 0.499], ["Ga", 0.6667, 0.3333, 0.499], ["Ga", 0.8333, 0.6667, 0.499], ["Ga", 0.8333, 0.1667, 0.499], ["N", 0.1667, 0.6667, 0.4851], ["N", 0.3333, 1.0, 0.4851], ["N", 0.1667, 0.1667, 0.4851], ["N", 0.3333, 0.5, 0.4851], ["N", 0.5, 0.8333, 0.4851], ["N", 0.5, 0.3333, 0.4851], ["N", 0.6667, 0.6667, 0.4851], ["N", 0.8333, 1.0, 0.4851], ["N", 0.6667, 0.1667, 0.4851], ["N", 0.8333, 0.5, 0.4851], ["N", 0.0, 0.8333, 0.4851], ["N", 1.0, 0.3333, 0.4851], ["Ga", 0.1667, 0.6667, 0.4423], ["Ga", 0.3333, 1.0, 0.4423], ["Ga", 0.1667, 0.1667, 0.4423], ["Ga", 0.3333, 0.5, 0.4423], ["Ga", 0.5, 0.8333, 0.4423], ["Ga", 0.5, 0.3333, 0.4423], ["Ga", 0.6667, 0.6667, 0.4423], ["Ga", 0.8333, 1.0, 0.4423], ["Ga", 0.6667, 0.1667, 0.4423], ["Ga", 0.8333, 0.5, 0.4423], ["Ga", 0.0, 0.8333, 0.4423], ["Ga", 1.0, 0.3333, 0.4423], ["N", 0.0, 0.5, 0.4284], ["N", 0.1667, 0.8333, 0.4284], ["N", 0.0, 0.0, 0.4284], ["N", 0.1667, 0.3333, 0.4284], ["N", 0.3333, 0.6667, 0.4284], ["N", 0.3333, 0.1667, 0.4284], ["N", 0.5, 0.5, 0.4284], ["N", 0.6667, 0.8333, 0.4284], ["N", 0.5, 0.0, 0.4284], ["N", 0.6667, 0.3333, 0.4284], ["N", 0.8333, 0.6667, 0.4284], ["N", 0.8333, 0.1667, 0.4284], ["Ga", 0.0, 0.5, 0.3857], ["Ga", 0.1667, 0.8333, 0.3857], ["Ga", 0.0, 0.0, 0.3857], ["Ga", 0.1667, 0.3333, 0.3857], ["Ga", 0.3333, 0.6667, 0.3857], ["Ga", 0.3333, 0.1667, 0.3857], ["Ga", 0.5, 0.5, 0.3857], ["Ga", 0.6667, 0.8333, 0.3857], ["Ga", 0.5, 0.0, 0.3857], ["Ga", 0.6667, 0.3333, 0.3857], ["Ga", 0.8333, 0.6667, 0.3857], ["Ga", 0.8333, 0.1667, 0.3857], ["N", 0.1667, 0.6667, 0.3717], ["N", 0.3333, 1.0, 0.3717], ["N", 0.1667, 0.1667, 0.3717], ["N", 0.3333, 0.5, 0.3717], ["N", 0.5, 0.8333, 0.3717], ["N", 0.5, 0.3333, 0.3717], ["N", 0.6667, 0.6667, 0.3717], ["N", 0.8333, 1.0, 0.3717], ["N", 0.6667, 0.1667, 0.3717], ["N", 0.8333, 0.5, 0.3717], ["N", 0.0, 0.8333, 0.3717], ["N", 1.0, 0.3333, 0.3717], ["H", 0.3333, 1.0, 0.3494], ["H", 0.1667, 0.1667, 0.3494], ["H", 0.3333, 0.5, 0.3494], ["H", 0.5, 0.8333, 0.3494], ["H", 0.6667, 0.6667, 0.3494], ["H", 0.6667, 0.1667, 0.3494], ["H", 0.8333, 0.5, 0.3494], ["H", 0.0, 0.8333, 0.3494], ["H", 1.0, 0.3333, 0.3494], ["Ga", 0.0003, 0.4923, 0.9982], ["Ga", 0.1768, 0.8346, 0.9986], ["Ga", 0.0049, 0.0024, 0.0009], ["Ga", 0.1689, 0.3319, 0.9955], ["Ga", 0.3266, 0.6599, 0.0034], ["Ga", 0.3454, 0.1685, 0.0013], ["Ga", 0.5006, 0.5, 0.9972], ["Ga", 0.6698, 0.8254, 0.9993], ["Ga", 0.5058, 0.992, 0.0009], ["Ga", 0.6726, 0.3368, 0.0031], ["Ga", 0.8401, 0.6653, 0.0041], ["Ga", 0.8357, 0.1633, 0.0003], ["N", 0.1602, 0.6645, 0.015], ["N", 0.3424, 0.0004, 0.0141], ["N", 0.1751, 0.1677, 0.0125], ["N", 0.334, 0.495, 0.0135], ["N", 0.5023, 0.8248, 0.015], ["N", 0.5049, 0.3372, 0.0146], ["N", 0.6692, 0.6616, 0.014], ["N", 0.8346, 0.9956, 0.0144], ["N", 0.668, 0.1654, 0.0135], ["N", 0.8387, 0.4993, 0.0159], ["N", 0.0092, 0.8365, 0.0136], ["N", 0.003, 0.3282, 0.0136], ["Ga", 0.1644, 0.6662, 0.0569], ["Ga", 0.3342, 0.9998, 0.0567], ["Ga", 0.1679, 0.1682, 0.0559], ["Ga", 0.3331, 0.498, 0.0561], ["Ga", 0.5006, 0.8319, 0.0571], ["Ga", 0.5004, 0.3348, 0.0569], ["Ga", 0.6656, 0.6657, 0.0566], ["Ga", 0.8331, 0.9992, 0.0567], ["Ga", 0.6669, 0.1662, 0.0567], ["Ga", 0.835, 0.5, 0.0577], ["Ga", 0.0025, 0.8347, 0.0566], ["Ga", 0.0012, 0.3333, 0.0559], ["N", 0.0, 0.5, 0.0707], ["N", 0.1667, 0.8333, 0.0707], ["N", 0.0, 0.0, 0.0707], ["N", 0.1667, 0.3333, 0.0707], ["N", 0.3333, 0.6667, 0.0707], ["N", 0.3333, 0.1667, 0.0707], ["N", 0.5, 0.5, 0.0707], ["N", 0.6667, 0.8333, 0.0707], ["N", 0.5, 0.0, 0.0707], ["N", 0.6667, 0.3333, 0.0707], ["N", 0.8333, 0.6667, 0.0707], ["N", 0.8333, 0.1667, 0.0707], ["Ga", 0.0, 0.5, 0.1134], ["Ga", 0.1667, 0.8333, 0.1134], ["Ga", 0.0, 0.0, 0.1134], ["Ga", 0.1667, 0.3333, 0.1134], ["Ga", 0.3333, 0.6667, 0.1134], ["Ga", 0.3333, 0.1667, 0.1134], ["Ga", 0.5, 0.5, 0.1134], ["Ga", 0.6667, 0.8333, 0.1134], ["Ga", 0.5, 0.0, 0.1134], ["Ga", 0.6667, 0.3333, 0.1134], ["Ga", 0.8333, 0.6667, 0.1134], ["Ga", 0.8333, 0.1667, 0.1134], ["N", 0.1667, 0.6667, 0.1273], ["N", 0.3333, 1.0, 0.1273], ["N", 0.1667, 0.1667, 0.1273], ["N", 0.3333, 0.5, 0.1273], ["N", 0.5, 0.8333, 0.1273], ["N", 0.5, 0.3333, 0.1273], ["N", 0.6667, 0.6667, 0.1273], ["N", 0.8333, 1.0, 0.1273], ["N", 0.6667, 0.1667, 0.1273], ["N", 0.8333, 0.5, 0.1273], ["N", 0.0, 0.8333, 0.1273], ["N", 1.0, 0.3333, 0.1273], ["Ga", 0.1667, 0.6667, 0.1701], ["Ga", 0.3333, 1.0, 0.1701], ["Ga", 0.1667, 0.1667, 0.1701], ["Ga", 0.3333, 0.5, 0.1701], ["Ga", 0.5, 0.8333, 0.1701], ["Ga", 0.5, 0.3333, 0.1701], ["Ga", 0.6667, 0.6667, 0.1701], ["Ga", 0.8333, 1.0, 0.1701], ["Ga", 0.6667, 0.1667, 0.1701], ["Ga", 0.8333, 0.5, 0.1701], ["Ga", 0.0, 0.8333, 0.1701], ["Ga", 1.0, 0.3333, 0.1701], ["N", 0.0, 0.5, 0.184], ["N", 0.1667, 0.8333, 0.184], ["N", 0.0, 0.0, 0.184], ["N", 0.1667, 0.3333, 0.184], ["N", 0.3333, 0.6667, 0.184], ["N", 0.3333, 0.1667, 0.184], ["N", 0.5, 0.5, 0.184], ["N", 0.6667, 0.8333, 0.184], ["N", 0.5, 0.0, 0.184], ["N", 0.6667, 0.3333, 0.184], ["N", 0.8333, 0.6667, 0.184], ["N", 0.8333, 0.1667, 0.184], ["Ga", 0.0, 0.5, 0.2267], ["Ga", 0.1667, 0.8333, 0.2267], ["Ga", 0.0, 0.0, 0.2267], ["Ga", 0.1667, 0.3333, 0.2267], ["Ga", 0.3333, 0.6667, 0.2267], ["Ga", 0.3333, 0.1667, 0.2267], ["Ga", 0.5, 0.5, 0.2267], ["Ga", 0.6667, 0.8333, 0.2267], ["Ga", 0.5, 0.0, 0.2267], ["Ga", 0.6667, 0.3333, 0.2267], ["Ga", 0.8333, 0.6667, 0.2267], ["Ga", 0.8333, 0.1667, 0.2267], ["N", 0.1667, 0.6667, 0.2407], ["N", 0.3333, 1.0, 0.2407], ["N", 0.1667, 0.1667, 0.2407], ["N", 0.3333, 0.5, 0.2407], ["N", 0.5, 0.8333, 0.2407], ["N", 0.5, 0.3333, 0.2407], ["N", 0.6667, 0.6667, 0.2407], ["N", 0.8333, 1.0, 0.2407], ["N", 0.6667, 0.1667, 0.2407], ["N", 0.8333, 0.5, 0.2407], ["N", 0.0, 0.8333, 0.2407], ["N", 1.0, 0.3333, 0.2407], ["H", 0.3333, 1.0, 0.263], ["H", 0.1667, 0.1667, 0.263], ["H", 0.3333, 0.5, 0.263], ["H", 0.5, 0.8333, 0.263], ["H", 0.6667, 0.6667, 0.263], ["H", 0.6667, 0.1667, 0.263], ["H", 0.8333, 0.5, 0.263], ["H", 0.0, 0.8333, 0.263], ["H", 1.0, 0.3333, 0.263], ["Al", 0.8319, 0.1083, 0.891], ["O", 0.5767, 0.1286, 0.7501], ["O", 0.2172, 0.3574, 0.6517], ["Si", 0.3725, 0.5446, 0.8148], ["O", 0.2524, 0.9006, 0.7352], ["N", 0.3962, 0.6762, 0.9196], ["O", 0.5927, 0.1592, 0.8783], ["Si", 0.704, 0.1471, 0.7283], ["Al", 0.7084, 0.3369, 0.8942], ["Si", 0.1858, 0.021, 0.8816], ["O", 0.6785, 0.7862, 0.8156], ["Al", 0.0863, 0.4961, 0.8754], ["O", 0.6338, 0.4221, 0.7557], ["Al", 0.3126, 0.0283, 0.9359], ["N", 0.2483, 0.3655, 0.8126], ["N", 0.9433, 0.4508, 0.959], ["O", 0.0004, 0.9931, 0.9599], ["Al", 0.531, 0.9875, 0.8899], ["Al", 0.2413, 0.2258, 0.7789], ["Al", 0.0825, 0.5196, 0.7641], ["Al", 0.8553, 0.5033, 0.7149], ["O", 0.4087, 0.1902, 0.9604], ["O", 0.1028, 0.8441, 0.8816], ["N", 0.0423, 0.6419, 0.6991], ["Al", 0.579, 0.1144, 0.7954], ["Al", 0.4789, 0.2431, 0.6771], ["N", 0.9653, 0.1546, 0.813], ["O", 0.214, 0.8366, 0.8272], ["O", 0.4307, 0.0934, 0.6964], ["O", 0.8279, 0.5309, 0.9138], ["O", 0.4937, 0.355, 0.7059], ["Al", 0.1777, 0.2008, 0.6683], ["Al", 0.3854, 0.0273, 0.7533], ["Al", 0.7958, 0.7742, 0.7298], ["Al", 0.9527, 0.9538, 0.7729], ["Al", 0.7693, 0.4408, 0.7771], ["O", 0.1162, 0.6902, 0.7795], ["O", 0.3328, 0.3756, 0.7525], ["N", 0.2558, 0.6172, 0.6532], ["Al", 0.0892, 0.8095, 0.7239], ["N", 0.8058, 0.884, 0.6942], ["O", 0.0409, 0.8763, 0.6916], ["N", 0.6221, 0.018, 0.7021], ["Al", 0.8636, 0.8284, 0.9466], ["Al", 0.707, 0.7176, 0.6673], ["N", 0.828, 0.5907, 0.8046], ["Al", 0.4658, 0.3245, 0.7444], ["Al", 0.3235, 0.022, 0.8191], ["Al", 0.1578, 0.7436, 0.8587], ["O", 0.2728, 0.6454, 0.9652], ["O", 0.3256, 0.0579, 0.8624], ["O", 0.1136, 0.7609, 0.6501], ["N", 0.6683, 0.4167, 0.861], ["Al", 0.8075, 0.7358, 0.8214], ["Si", 0.2858, 0.4844, 0.7357], ["Al", 0.2435, 0.5158, 0.9374], ["Al", 0.7212, 0.9797, 0.6758], ["O", 0.0737, 0.3654, 0.8533], ["Al", 0.9657, 0.0211, 0.8348], ["N", 0.969, 0.8851, 0.8088], ["N", 0.3888, 0.5331, 0.7056], ["O", 0.5555, 0.3204, 0.9142], ["N", 0.2056, 0.0824, 0.916], ["N", 0.8419, 0.1652, 0.747], ["N", 0.5925, 0.6481, 0.8931], ["Si", 0.1893, 0.6986, 0.6742], ["Al", 0.4279, 0.6858, 0.8774], ["Al", 0.1015, 0.1508, 0.9347], ["O", 0.3871, 0.942, 0.9147], ["N", 0.1508, 0.3272, 0.9543], ["O", 0.1141, 0.0935, 0.8607], ["O", 0.8048, 0.1468, 0.6547], ["N", 0.0137, 0.3964, 0.7937], ["Al", 0.5615, 0.5387, 0.7107], ["N", 0.398, 0.96, 0.7889], ["Al", 0.5051, 0.2298, 0.857], ["N", 0.9595, 0.8059, 0.75], ["O", 0.4909, 0.5734, 0.7913], ["Si", 0.0732, 0.3288, 0.8182], ["Al", 0.3595, 0.8037, 0.9416], ["O", 0.3297, 0.1961, 0.6544], ["Al", 0.6654, 0.9234, 0.8348], ["O", 0.8785, 0.8058, 0.9099], ["N", 0.4994, 0.4893, 0.955], ["O", 0.6797, 0.3943, 0.9627], ["Al", 0.0154, 0.2028, 0.7336], ["Al", 0.8564, 0.208, 0.7884], ["Al", 0.545, 0.4961, 0.8679], ["O", 0.4029, 0.3205, 0.8618], ["O", 0.6631, 0.8401, 0.6497], ["O", 0.8208, 0.7131, 0.8592], ["O", 0.1063, 0.4632, 0.9121], ["O", 0.6279, 0.2938, 0.6537], ["O", 0.2447, 0.8758, 0.9597], ["O", 0.9762, 0.1657, 0.9142], ["Al", 0.9213, 0.6869, 0.8878], ["Al", 0.2819, 0.7756, 0.7966], ["O", 0.9085, 0.4965, 0.7507], ["Al", 0.7579, 0.805, 0.8828], ["O", 0.3276, 0.8213, 0.6901], ["O", 0.8362, 0.2816, 0.9024], ["O", 0.5221, 0.5637, 0.6536], ["O", 0.8396, 0.7128, 0.6464], ["Al", 0.3436, 0.5269, 0.6682], ["N", 0.6914, 0.8226, 0.9564], ["O", 0.7376, 0.2837, 0.7935], ["O", 0.8015, 0.1233, 0.9609], ["O", 0.8638, 0.6701, 0.9622], ["O", 0.9119, 0.4419, 0.6509], ["O", 0.4995, 0.9854, 0.6512], ["O", 0.5184, 0.8658, 0.8614], ["N", 0.6715, 0.9842, 0.9107], ["O", 0.2493, 0.6608, 0.8713], ["O", 0.5245, 0.9394, 0.9617], ["O", 0.0305, 0.0373, 0.6513], ["Al", 0.8285, 0.508, 0.8395], ["O", 0.0759, 0.1256, 0.7612], ["O", 0.6176, 0.6558, 0.7405], ["O", 0.6804, 0.0423, 0.8082], ["Si", 0.5236, 0.353, 0.946], ["O", 0.775, 0.876, 0.7621], ["O", 0.1139, 0.3866, 0.7315], ["O", 0.4385, 0.568, 0.849], ["O", 0.769, 0.3104, 0.7056], ["Al", 0.9897, 0.7407, 0.7856], ["Si", 0.6794, 0.9744, 0.9462], ["Al", 0.5451, 0.6519, 0.9314], ["N", 0.9826, 0.5828, 0.8639], ["O", 0.2719, 0.5988, 0.7557], ["Al", 0.9671, 0.3192, 0.9322], ["Al", 0.6235, 0.7262, 0.7762], ["Al", 0.2548, 0.2416, 0.8394], ["Si", 0.9788, 0.9819, 0.6869], ["Si", 0.8422, 0.5154, 0.9486], ["O", 0.4987, 0.1708, 0.8219], ["N", 0.07, 0.1425, 0.7008], ["O", 0.3241, 0.6594, 0.813], ["N", 0.8142, 0.9724, 0.8619], ["Al", 0.7827, 0.291, 0.6672], ["N", 0.7647, 0.6167, 0.6997], ["Al", 0.9506, 0.7053, 0.6735], ["O", 0.2449, 0.1284, 0.8109], ["O", 0.3542, 0.1678, 0.7601], ["Si", 0.4644, 0.9746, 0.6858]]}, "definitions": "The barrier for holes is the channel's valence edge less the insulator's, and that for electrons is the insulator's conduction edge less the channel's. By our own rule, the glass's valence edge passes over one filled level for every 20 anions, which in oxides usually puts it 0.2 to 0.7 eV under the highest, and with nitrogen can put it further. Its conduction edge passes over up to as many empty levels that are spread over fewer than ten atoms.", "run_times": ["r²SCAN and HSE06 on the channel's crystal (4 atoms): 11 s on 16 vCPUs (Intel Xeon).", "melt, quench and vibrations of the glass with PET-MAD, 6 runs (127 atoms): 1,505 to 2,962 s each on 4 vCPUs (AMD EPYC, Intel Xeon).", "r²SCAN relaxation of the glass in the DFT code, 6 runs (127 atoms): 155 to 329 s each on 16 vCPUs (Intel Xeon).", "levels of the glass in the DFT code, once with HSE06 and twice with dielectric-dependent PBE0, 6 runs (127 atoms): 204 to 456 s each on 16 vCPUs (Intel Xeon).", "melt and quench of the insulator on the channel with PET-MAD, 10 runs (312 atoms): 1,148 to 1,841 s each on 16 vCPUs (AMD EPYC).", "r²SCAN relaxation of the stack in the DFT code, 10 runs (402 atoms): 343 to 545 s each on 16 vCPUs (AMD EPYC, Intel Xeon)."]}